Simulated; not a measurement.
{"formula": "HfMn2Si2", "space_group": "I4/mmm", "property": "relaxed structure and formation energy", "method": {"name": "r²SCAN", "program": "dft", "known_error": "On magnetic metals in our tests, it missed measured formation enthalpies by 0.08 eV per atom and volumes by 2% on average. Its competing phases and elements may have used any of our builds. Put on one zero, their energies agreed within 0.13 meV per atom in nine of ten, but about one magnetic run in fifty ended in another state."}, "notes": ["A learned potential took the relaxation's first steps, and DFT finished it. No distortion of lower symmetry was looked for, except any that an order of spins or orbitals brings, so the crystal may be unstable against one.", "The values with spin–orbit coupling rest on a further run, with no atom moved and the spins started along c. All the others leave it out.", "The hull is built from a list of measured and predicted phases of these elements, in the same method. Most of those were relaxed by a learned potential and then loosely by DFT, which in a few left the potential's cell as it was.", "In our tests the cohesive energies of 22 transition metals missed by 0.4 eV per atom on average, and a compound carries its elements' errors in proportion.", "The states at the Fermi level are averaged over about 0.1 eV.", "The formation energy is relative to hcp Hf, antiferromagnetic δ-Mn (lower in r²SCAN than its usual form) and diamond Si.", "r²SCAN can give a metal moments that are too large, or that the real one lacks, and can choose the wrong order."], "values": {"formation_energy_eV_per_atom": -0.56, "energy_above_hull_meV_per_atom": 18, "cohesive_energy_eV_per_atom": 4.99, "band_gap_eV": 0.0, "states_at_fermi_level_per_eV_per_atom": 0.38, "unenhanced_sommerfeld_coefficient_mJ_per_K2_per_mol_of_atoms": 0.91, "density_g_per_cm3": 8.06, "volume_Å3_per_atom": 14.2, "magnetic_order": "ferromagnetic", "kind_of_order_is_decided_in_this_method": true, "net_moment_μB_per_formula_unit": 4.35, "formation_energy_with_spin_orbit_eV_per_atom": -0.558, "band_gap_with_spin_orbit_eV": 0.0, "states_at_fermi_level_with_spin_orbit_per_eV_per_atom": 0.37, "dimensions_of_bonding": 3, "is_polar": false, "nearest_neighbours_Å": {"Si–Si": 2.31, "Mn–Si": 2.34, "Hf–Si": 2.86}, "neighbours": {"Hf": "8 Si at 2.86 Å, 8 Mn at 3.18 Å and 4 Hf at 3.70 Å", "Mn": "4 Si at 2.34 Å, 4 Mn at 2.62 Å and 4 Hf at 3.18 Å [distorted cuboctahedron]", "Si": "1 Si at 2.31 Å, 4 Mn at 2.34 Å and 4 Hf at 2.86 Å"}, "lowest_mixture_of_other_formulas": [{"formula": "HfMnSi", "space_group": "Pnma", "share_of_atoms": 0.36, "formation_energy_eV_per_atom": -0.723, "structure_is_from": "the Materials Project"}, {"formula": "Mn5Si3", "space_group": "P6_3/mcm", "share_of_atoms": 0.32, "formation_energy_eV_per_atom": -0.378, "structure_is_from": "the Materials Project"}, {"formula": "HfMnSi2", "space_group": "Pbam", "share_of_atoms": 0.32, "formation_energy_eV_per_atom": -0.614, "structure_is_from": "the Materials Project"}], "energy_above_that_mixture_meV_per_atom": 18}, "structure": {"cell": {"a": 3.701, "c": 10.368}, "sites": [["Hf", "2a", 0, 0, 0], ["Mn", "4d", 0, 0.5, 0.25], ["Si", "4e", 0, 0, 0.3888]], "relaxed_in": "r²SCAN", "before_relaxation": {"source": "a calculated one from the Open Quantum Materials Database", "space_group": "I4/mmm", "cell": {"a": 3.734, "c": 10.206}, "sites": [["Hf", "2a", 0, 0, 0], ["Mn", "4d", 0, 0.5, 0.25], ["Si", "4e", 0, 0, 0.3868]]}}, "notes_on_the_results": {"notes": ["Another structure of this formula, one built by analogy in space group Pbcm, lies 25 meV per atom above the crystal.", "The relaxed crystal is itself among the listed phases, one built by analogy with a form of HfNi₂Si₂."]}, "run_times": {"relaxation_and_ground_state": ["The learned potential PET-OMat, first guess at the structure, which DFT may not use (5 atoms): 7 s on 4 vCPUs (AMD EPYC).", "r²SCAN single point, 15 runs: from 6 s (5 atoms, 147 k-points, spin-polarised) to 26 s (5 atoms, 1,200 k-points, spin-polarised) on 4 vCPUs (AMD EPYC), summing to 3.9 min.", "r²SCAN single point, 8 runs (spin-polarised): from 10 s (10 atoms, 400 k-points, light settings) to 34 s (20 atoms, 392 k-points) on 16 vCPUs (AMD EPYC), summing to 2.2 min.", "r²SCAN relaxation, 2 runs (5 atoms, 512 k-points, spin-polarised, 6 steps): 18 to 25 s each on 4 vCPUs (AMD EPYC).", "r²SCAN relaxation, 3 runs (spin-polarised, 5 steps): from 10 s (5 atoms, 1,200 k-points) to 23 s (20 atoms, 128 k-points) on 16 vCPUs (AMD EPYC), summing to 46 s.", "r²SCAN single point (5 atoms, 800 k-points, spin-polarised, light settings): 23 s on 4 vCPUs (AMD EPYC).", "r²SCAN single point with band energies (5 atoms, 1,568 k-points, bands at 284 k-points, spin-polarised): 11 s on 16 vCPUs (AMD EPYC).", "r²SCAN single point with density of states (5 atoms, 243 k-points, 1,944-point k-mesh for the density of states, spin-polarised): 16 s on 4 vCPUs (AMD EPYC).", "r²SCAN+SOC single point with density of states (5 atoms, 243 k-points, 1,944-point k-mesh for the density of states): 17 s on 16 vCPUs (AMD EPYC).", "Together these used 77 vCPU-minutes."]}}